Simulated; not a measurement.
{"formula": "NaBaNbSe4", "space_group": "P2_1/m", "property": "Bader charges", "method": {"name": "r²SCAN+rVV10, with Bader's analysis of the density", "program": "our DFT code", "known_error": "In our tests on over 100 crystals, our DFT code's and VASP's mean charges of an element differed by 0.01 e in the median, and by about 0.3 e at most, in perchlorates, where our DFT code's match a calculation with all the electrons."}, "notes": ["Sites are numbered by element in the order of the structure's list, and are given only where an element's atoms differ by 0.05 e or more.", "A Bader charge is not an oxidation state: in a salt it's usually smaller, and in an alloy it also counts how the atoms share the space.", "Our own script averages the atoms' charges, and gives any maximum of the density on a bond between two like atoms of a non-metal or metalloid to those atoms.", "The remaining notes are on the crystal's structure and ground state.", "The gap in r²SCAN+rVV10 is typically 20 to 30% too narrow, by our tests."], "values": {"mean_charges_e": {"Na": 0.88, "Ba": 1.49, "Nb": 1.69, "Se": -1.01}, "charges_of_unlike_sites_e": {"Se1": -1.08, "Se2": -0.98, "Se3": -1.0}, "mean_basin_volumes_Å3": {"Na": 10.4, "Ba": 27.9, "Nb": 15.4, "Se": 39.0}}, "structure": {"cell": {"a": 7.041, "b": 7.104, "c": 8.801, "beta": 107.75}, "sites": [["Na", "2e", 0.232, 0.25, 0.0526], ["Ba", "2e", 0.2585, 0.25, 0.5643], ["Nb", "2e", 0.7769, 0.25, 0.1854], ["Se", "2e", 0.5855, 0.25, 0.3711], ["Se", "2e", 0.5856, 0.25, 0.9128], ["Se", "4f", -0.0047, 0.0102, 0.7558]], "relaxed_in": "r²SCAN+rVV10", "starting_structure": "a calculated one from the Alexandria database"}, "ground_state": {"method": "r²SCAN+rVV10", "program": "our DFT code", "energy_above_hull_meV_per_atom": 17, "magnetic_order": "none"}, "run_times": {"this_property": ["Our DFT code, r²SCAN+rVV10 single point with Bader charges (14 atoms, 96 k-points): 20 s on 16 vCPUs (Intel Xeon)."]}}